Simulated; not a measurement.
{"formula": "Au2BiAs", "space_group": "R-3m", "property": "relaxed structure and formation energy", "method": {"name": "r²SCAN", "program": "our DFT code", "known_error": "On compounds other than oxides and halides in our tests, it missed measured formation enthalpies by 0.06 eV per atom and volumes by 1.6% on average. Its competing phases and elements may have used any of our builds. Put on one zero, their energies agreed within 0.13 meV per atom in nine of ten, but about one magnetic run in fifty ended in another state."}, "notes": ["A learned potential took the relaxation's first steps, and DFT finished it. No distortion of lower symmetry was looked for, except any that an order of spins or orbitals brings, so the crystal may be unstable against one.", "The values with spin–orbit coupling rest on a further run, with no atom moved. All the others leave it out. In our tests on six compounds, our DFT code and VASP differed by 0.01 eV per atom on average in the coupling's effect on the formation energy.", "The hull is built from a list of measured and predicted phases of these elements, in the same method. Most of those were relaxed by a learned potential and then loosely by DFT, which in a few left the potential's cell as it was.", "In our tests the cohesive energies of 22 transition metals missed by 0.4 eV per atom on average, and a compound carries its elements' errors in proportion.", "Without spin–orbit coupling, which lowers free atoms of Tl, Pb, Bi and Po, the cohesive energy is too high.", "The states at the Fermi level are averaged over about 0.1 eV.", "The formation energy is relative to fcc Au, rhombohedral Bi and black As (not its usual form).", "Our list of phases has no other structure of this formula, so none was compared."], "values": {"formation_energy_eV_per_atom": 0.079, "energy_above_hull_meV_per_atom": 105, "cohesive_energy_eV_per_atom": 2.92, "band_gap_eV": 0.0, "states_at_fermi_level_per_eV_per_atom": 0.41, "unenhanced_sommerfeld_coefficient_mJ_per_K2_per_mol_of_atoms": 0.97, "density_g_per_cm3": 12.65, "volume_Å3_per_atom": 22.25, "magnetic_order": "none", "formation_energy_with_spin_orbit_eV_per_atom": 0.098, "band_gap_with_spin_orbit_eV": 0.0, "states_at_fermi_level_with_spin_orbit_per_eV_per_atom": 0.39, "dimensions_of_bonding": 3, "is_polar": false, "nearest_neighbours_Å": {"Au–As": 2.69, "Au–Bi": 2.95}, "neighbours": {"Au": "3 As at 2.69 Å and 3 Bi at 2.95 Å", "Bi": "6 Au at 2.95 Å [octahedron, angles 87 to 93°]", "As": "6 Au at 2.69 Å [AsAu₆ octahedron, angles 82 to 98°]"}, "shortest_distances_of_other_pairs_Å": {"Au–Au": 3.54}, "lowest_mixture_of_other_formulas": [{"formula": "AuBi", "space_group": "P6_3/mmc", "share_of_atoms": 0.5, "formation_energy_eV_per_atom": -0.012, "structure_is_from": "Alexandria"}, {"formula": "Au2As3", "space_group": "C2/m", "share_of_atoms": 0.417, "formation_energy_eV_per_atom": -0.048, "structure_is_by_analogy": true}, {"formula": "Au", "share_of_atoms": 0.083}], "energy_above_that_mixture_meV_per_atom": 105}, "structure": {"cell": {"a": 4.049, "c": 18.809}, "sites": [["Au", "6c", 0, 0, 0.2373], ["Bi", "3a", 0, 0, 0], ["As", "3b", 0, 0, 0.5]], "relaxed_in": "r²SCAN", "before_relaxation": {"source": "a calculated one from the Alexandria database", "space_group": "R-3m", "cell": {"a": 4.085, "c": 19.059}, "sites": [["Au", "6c", 0, 0, 0.2371], ["Bi", "3a", 0, 0, 0], ["As", "3b", 0, 0, 0.5]]}}, "notes_on_the_results": {"notes": ["Through its 3 As, Au shares edges with 3 Au, and corners with 9 Au (Au–As–Au 98 to 180°). That count leaves out Bi.", "No lower state came from starting with parallel or opposed spins."]}, "run_times": {"relaxation_and_ground_state": ["The learned potential PET-MAD, first guess at the structure, which DFT may not use (4 atoms): 17 s on 4 vCPUs (AMD EPYC).", "Our DFT code, r²SCAN single point, 8 runs: from 4 s (4 atoms, 392 k-points, light settings) to 29 s (8 atoms, 196 k-points, spin-polarised, light settings) on 4 vCPUs, summing to 95 s.", "Our DFT code, r²SCAN relaxation (4 atoms, 500 k-points, 4 steps): 10 s on 4 vCPUs (AMD EPYC).", "Our DFT code, r²SCAN relaxation (4 atoms, 2,704 k-points, 4 steps): 13 s on 16 vCPUs (AMD EPYC).", "Our DFT code, r²SCAN single point with band energies (4 atoms, 500 k-points, bands at 264 k-points): 10 s on 4 vCPUs (AMD EPYC).", "Our DFT code, r²SCAN single point with density of states (4 atoms, 1,568 k-points): 16 s on 4 vCPUs (AMD EPYC).", "Our DFT code, r²SCAN+SOC single point with density of states (4 atoms, 1,568 k-points): 16 s on 16 vCPUs (Intel Xeon).", "Together these used 18 vCPU-minutes."]}}